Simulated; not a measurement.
{"formula": "Eu2Mn(BO3)2", "space_group": "C2/m", "property": "relaxed structure and formation energy", "method": {"name": "r²SCAN+U (U = 1.7 eV on Mn)", "program": "dft", "known_error": "On oxides and halides with a U in our tests, it missed measured formation enthalpies by 0.03 eV per atom and volumes by 1% on average. Its competing phases and elements may have used any of our builds. Put on one zero, their energies agreed within 0.13 meV per atom in nine of ten, but about one magnetic run in fifty ended in another state."}, "notes": ["A learned potential took the relaxation's first steps, and DFT finished it. No distortion of lower symmetry was looked for, except any that an order of spins or orbitals brings, so the crystal may be unstable against one.", "The hull is built from a list of measured and predicted phases of these elements, in the same method. Most of those were relaxed by a learned potential and then loosely by DFT, which in a few left the potential's cell as it was.", "The energies of the metals with a U, and of O₂, F₂ and Cl₂, each have a shift that is fitted to measured formation enthalpies.", "A label such as O1 counts that element's sites, in the structure's order.", "Our list of phases has no other structure of this formula, so none was compared.", "r²SCAN can make the volume of a compound of divalent Eu 5% too small.", "r²SCAN+U can choose the wrong magnetic order, or give one to a crystal that really has none."], "caution": "Some of these results are doubtful; see the notes after them.", "values": {"formation_energy_eV_per_atom": -2.883, "energy_above_hull_meV_per_atom": 17, "band_gap_eV": 0.34, "gap_is_direct": true, "least_direct_gap_eV": 0.34, "density_g_per_cm3": 6.12, "volume_Å3_per_atom": 11.76, "magnetic_order": "ferrimagnetic", "kind_of_order_is_decided_in_this_method": true, "net_moment_μB_per_formula_unit": 9.0, "dimensions_of_bonding": 3, "is_polar": false, "nearest_neighbours_Å": {"B–O": 1.37, "Mn–O": 2.16, "Eu–O": 2.58}, "neighbours": {"Eu": "9 O at 2.58 to 2.75 Å, 4 B (1 at 3.00 and 3 at 3.08 Å), 1 Mn at 3.33 Å and 1 Eu at 3.35 Å [2 more B at 3.69 Å]", "Mn": "6 O (4 at 2.16 and 2 at 2.23 Å) [MnO₆ octahedron, angles 81 to 99°]", "B": "3 O (1 at 1.37 and 2 at 1.39 Å) and 4 Eu (1 at 3.00 and 3 at 3.08 Å)", "O1": "1 B at 1.37 Å, 1 Mn at 2.23 Å (B–O–Mn 178°) and 3 Eu (1 at 2.68 and 2 at 2.75 Å)", "O2": "1 B at 1.39 Å, 1 Mn at 2.16 Å (B–O–Mn 124°) and 3 Eu (1 at 2.58, 1 at 2.62 and 1 at 2.70 Å)"}, "lowest_mixture_of_other_formulas": [{"formula": "Eu12O3(BO3)8", "space_group": "P-62m", "share_of_atoms": 0.678, "formation_energy_eV_per_atom": -3.227, "structure_is_by_analogy": true}, {"formula": "Mn3(BO3)2", "space_group": "Pnnm", "share_of_atoms": 0.175, "formation_energy_eV_per_atom": -2.359}, {"formula": "EuB4O7", "space_group": "Pmn2_1", "share_of_atoms": 0.104, "formation_energy_eV_per_atom": -2.878, "structure_is_from": "the Materials Project"}, {"formula": "Mn", "share_of_atoms": 0.043}], "energy_above_that_mixture_meV_per_atom": 17}, "structure": {"cell": {"a": 9.171, "b": 5.179, "c": 6.232, "beta": 119.11}, "sites": [["Eu", "4i", 0.2069, 0, 0.6847], ["Mn", "2a", 0, 0, 0], ["B", "4i", 0.4451, 0, 0.2422], ["O", "4i", 0.2763, 0, 0.1553], ["O", "8j", 0.0333, 0.2706, 0.2844]], "relaxed_in": "r²SCAN+U (U = 1.7 eV on Mn)", "before_relaxation": {"source": "a calculated one from the Alexandria database", "space_group": "C2/m", "cell": {"a": 9.23, "b": 5.225, "c": 6.317, "beta": 119.11}, "sites": [["Eu", "4i", 0.2068, 0, 0.6852], ["Mn", "2a", 0, 0, 0], ["B", "4i", 0.4458, 0, 0.2414], ["O", "4i", 0.2766, 0, 0.1527], ["O", "8j", 0.0345, 0.2707, 0.2853]]}}, "notes_on_the_results": {"notes": ["Through its 9 O, Eu shares faces with 1 Eu and 1 Mn, edges with 4 Eu, 3 Mn and 3 B, and corners with 6 Eu and 3 B. Through its 6 O, Mn shares faces with 2 Eu, edges with 6 Eu, and corners with 6 B. Through its 3 O, B shares edges with 3 Eu, and corners with 3 Eu and 3 Mn.", "The formation energy is relative to distorted bcc Eu (antiferromagnetic in r²SCAN), Mn's fitted energy, α-rhombohedral B and O₂'s fitted energy.", "The relaxed crystal is itself among the listed phases, one from Alexandria.", "The lowest calculated mixture of competing phases rests on the fitted energy of Mn, with which that metal's compounds are usually off by 0.1 eV for each of its atoms, and seldom by over 0.3. Alloys and other metal-rich compounds of Mn are left out in r²SCAN+U, and one of them might lower the mixture.", "Going by its formulas, the lowest mixture of competing phases holds more trivalent Eu than the crystal does. r²SCAN binds that ion too weakly, and so puts the crystal too low against that mixture.", "Occupations of the d shells' natural orbitals, out of 1 for each spin, with U = 1.7 eV on Mn: Mn, majority 1.00 × 2, 0.99 × 3 and minority 0.09, 0.07, 0.04 × 2, 0.02.", "The electrons with a U may settle in several states, and this is the lowest that a search found in this cell.", "The band gap is direct, at Γ. Both edges of the gap belong to the majority spin. The valence bands are as high at the zone-boundary point k = (0, 0, 0.5), to within 0.01 eV. r²SCAN puts europium's filled 4f states too high, so the real gap may be much wider than r²SCAN's. Here k is in the reciprocal axes of the conventional cell."]}, "run_times": {"relaxation_and_ground_state": ["The learned potential PET-OMat, first guess at the structure, which DFT may not use (11 atoms): 10 s on 4 vCPUs (AMD EPYC).", "r²SCAN+U single point, 10 runs (11 atoms, spin-polarised): from 13 s (36 k-points, light settings) to 24 s (108 k-points, light settings) on 4 vCPUs (Intel Xeon), summing to 2.9 min.", "r²SCAN+U single point, 13 runs (spin-polarised): from 8 s (22 atoms, 48 k-points, light settings) to 16 s (22 atoms, 64 k-points, light settings) on 16 vCPUs (Intel Xeon), summing to 2.4 min.", "r²SCAN+U search for the lowest filling of the orbitals, 2 runs (11 atoms, 3×3×3 k-mesh, spin-polarised, light settings): 21 to 50 s each on 4 vCPUs (Intel Xeon).", "r²SCAN+U relaxation (11 atoms, 144 k-points, spin-polarised, 7 steps): 19 s on 16 vCPUs (Intel Xeon).", "r²SCAN+U single point with band energies, 2 runs (11 atoms, 288 k-points, spin-polarised): 17 s (bands at 21 k-points) and 40 s (bands at 284 k-points) on 16 vCPUs (Intel Xeon).", "Together these used 75 vCPU-minutes."]}}